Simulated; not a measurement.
{"title": "First ligand exchange, on Si(111), with one OH on each top Si atom: Ti(NMe₂)₄ binds at O–H and loses NMe₂ as HNMe₂", "sort": "first ligand exchange", "process": "Steps of this sort occur in a precursor's half-cycle of atomic layer deposition. These molecules and this surface are one of many combinations that were calculated for comparison, and need not be a working process.", "equation": "O–H* + Ti(NMe₂)₄ → O–Ti(NMe₂)₃* + HNMe₂", "notation": "A star marks what is bound to the surface. NMe₂ is dimethylamido.", "surface": "Si(111), with one OH on each top Si atom", "molecules": ["Ti(NMe₂)₄, tetrakis(dimethylamido)titanium (TDMAT)", "HNMe₂, dimethylamine"], "series": [{"series": "on several surfaces: Ti(NMe₂)₄ binds at X–H and loses NMe₂ as HNMe₂", "what_changes": "the surface", "here": "Si(111), with one OH on each top Si atom"}, {"series": "on Si(111), with one OH on each top Si atom: M(NMe₂)₄ binds at O–H and loses NMe₂ as HNMe₂", "what_changes": "the central atom M", "here": "Ti"}, {"series": "on Si(111), with one OH on each top Si atom: TiL₄ binds at O–H and loses L as HL", "what_changes": "the ligand L", "here": "NMe₂"}], "method": {"slab": "The slab was cut from the bulk crystal, with 3 bilayers and an H-capped back. The lowest bilayer and its H are held. The best arrangements from annealing with the learned potential PET-MAD-S were at most 0.01 eV lower in DFT. The cell has r²SCAN+rVV10's own lattice constants. The full, ordered layer is an idealised ending. For this record DFT relaxed all but the 27 held atoms of the slab's 81 (Si₅₄H₁₈O₉), in a periodic cell of 11.53 by 11.53 Å at 120° (1.15 nm²) that is 30 Å high. Any DFT that went into making the slab beforehand, as for its lattice constants, was done in our DFT code, another plane-wave PAW code.", "dft": "Plane-wave PAW DFT in VASP 6.6.1, with a cutoff of 500 eV, a 2×2 mesh of k-points shifted from Γ by 0.5 and 0.5 of a step, Gaussian smearing of 0.01 eV and a dipole correction. Each gas is one molecule in a box, at the same cutoff. The PAW datasets are VASP's C_GW_new, H_GW, N_GW_new, O_GW_new, Si and Ti_sv_GW, whose projectors are applied in real space on slabs. Structures were converged on r²SCAN+rVV10's own forces, to 0.03 eV/Å unless a doubt says otherwise, by our optimiser, in which a learned potential only chooses the next point. Each energy is then a single point from a fresh start, with its total moment held at a whole number. Where a closed shell on a slab had orbitals that polarise easily, or a narrow gap, a start with opposed moments was tried too, and a triplet if that won, if the gap was narrow or, in r²SCAN+rVV10, if one atom had filled and empty levels close together. A molecule with a small gap was tried at other total moments. Other methods began from r²SCAN+rVV10's moments, and on a slab kept an open shell's total. The lowest state is given, and that search can miss a lower one. The values in HSE06-D3(BJ), rev-vdW-DF2 and RPBE are such single points on r²SCAN+rVV10's structures, and not those methods' own minima or saddles. RPBE has no dispersion term, so can put a state that dispersion binds, as it does a large adsorbed molecule, far too high. Short launches in RPBE start each run, seed its spins, and print the charges of r²SCAN+rVV10's orbitals, which they then hold still. Their energies and forces, of which VASP can warn, aren't used.", "search": "Paths were searched with the potential PET-MAD (PET-MAD-S 1.6, learned from r²SCAN without spin), with D3(BJ) added. From 4 choices of reacting atoms it relaxed 216 poses with the bonds half made, tried to climb from 32 of them to saddles, and drove the bonds from 20 other starts, and found 46 paths, repeats included. The choices were of these sorts: at an OH bonded to one Si, with that group's own hydrogen; at an OH bonded to one Si, with that group's own hydrogen, from a start that also touches an OH bonded to one Si. A second learned potential made 185 further searches for saddles and relaxed 200 poses of the adsorbed gas. 5 of the lowest paths were then tried in DFT. The record gives one that runs downhill from the gas if there is one, and otherwise the lowest, preferring those without side reactions. Each saddle has a negative curvature in DFT, and was followed down on both sides. A lower path, or another reaction altogether, may exist. Any barrier between the gas and the path's start wasn't searched for in DFT.", "clusters": "A value “on a cluster” is the slab's in HSE06-D3(BJ), plus the named method's less HSE06-D3(BJ)'s on C8H32N4O2Si3Ti, which is cut from each structure around the reacting atoms, with H on its 6 cut bonds. A gas is its own cluster. Those runs are PySCF's, all-electron and scalar-relativistic (X2C), with density fitting and no counterpoise correction. The functionals are in x2c-TZVPPall with added diffuse functions, and the VV10 and rVV10 terms are evaluated on densities that were converged without them. Whatever the cluster leaves out, such as most of a molecule's binding by dispersion, stays the hybrid's. As a test of the cut, the change from r²SCAN+rVV10 to HSE06-D3(BJ) in the reaction energy differs by 0.02 eV between cluster and slab, or 2% of that value. In six other cases, ωB97M-V's values on a cluster lay a mean 0.07 eV (6%) from its values on the whole slab in our DFT code, mostly binding more, and 0.19 eV (25%) for one adsorption.", "zero_point_terms": "They are harmonic, from the vibrations of 19 atoms at and around the reacting bonds, with all the others held. Each is for r²SCAN+rVV10's own states, and needn't suit a method whose value is between others. None is given for a value whose free molecule isn't wholly among those atoms. DFT's are from central differences of 0.03 Å, which soften the turning of an X–H, so that a free H₂'s or HF's reads up to about 200i cm⁻¹. "}, "known_errors": ["This sort of step missed our check against measurements. Against 4 measured apparent activation energies, of silanes with silica's OH and of water with Al–CH₃, with zero-point terms added, r²SCAN+rVV10 was off by 0.27 eV on average (31% of their mean size), and too low in 2. On the same structures the error was 0.26 eV (30%) in HSE06-D3(BJ), 0.28 eV (33%) in rev-vdW-DF2, 0.48 eV (56%) in RPBE. Of 5 differences over 0.3 eV between those cases, r²SCAN+rVV10 had the right sign in 3, and was off by 0.45 eV (55%) on average. One reference was measured in supercritical CO₂, and one is our slope through two measured rates. No barrier of a metal precursor, or on a nitride, was checked. As a rough test of energies, one molecule's ligand exchanges in r²SCAN+rVV10 released this share of a whole cycle's measured heat, which includes the film's condensation: 72% for Al₂O₃. These checks, and any counts of repeated searches, are from calculations in our DFT code, another code. On our DFT code's structures for 81 cases, VASP's barriers and energies differed from that code's by a mean 0.016 eV in r²SCAN+rVV10 (1.4% of their mean size), by 0.009 eV or less in HSE06-D3(BJ) and RPBE (under 1%), and by 0.031 eV in rev-vdW-DF2 (3%). In the 38 quickest of 64 cases that were repeated whole, r²SCAN+rVV10's values differed by a median 0.013 eV (1%). But three of those searches ended with another path or site, and had values up to fourfold, or 1.5 eV, apart.", "In 97 random steps of this kind, searched with one potential, a second search with twice the tries found a path more than 0.1 eV lower, or one with no barrier, in 16, where barriers averaged 0.9 eV. Three slower ones hadn't ended, and neither search can find a mechanism that wasn't among its routes.", "In our DFT code, a finer k-mesh moved barriers and reaction energies by under 0.01 eV on average (under 1%), and by 0.17 eV at most.", "Energies are electronic ones, extrapolated to no smearing, with no zero-point, thermal or entropy terms and no spin–orbit coupling. They hold for this slab and coverage, and the slab's size wasn't varied for this case."], "doubts": ["Some of these results are doubtful; see the notes after them."], "reacting_bonds": {"site_and_mechanism": "at an OH bonded to one Si, with that group's own hydrogen, from a start that also touches an OH bonded to one Si (as the search began, since a pair that it drew together doesn't meet on the path)", "bonds_to_form": ["H71–N93", "Ti82–O70"], "bonds_to_break": ["O70–H71"], "pairs_that_the_search_drew_together": ["Ti82–O68"], "bonds_free_to_break_or_stay": ["Ti82–N93"]}, "outcome": "Two saddles were found on the path. The path's largest rise is from the path's end to the products apart.", "values": [{"quantity": "barrier", "definition": "The energy of saddle 2 less that of intermediate 1. It's the path's largest rise from a minimum to a later saddle.", "eV": {"r²SCAN+rVV10": 0.09, "HSE06-D3(BJ)": 0.09, "rev-vdW-DF2": 0.1, "RPBE": 0.25, "ωB97M-V on a cluster": 0.07}, "agreement": "The slab's 3 methods with dispersion span 0.01 eV.", "zero_point_term_to_add_eV": {"r²SCAN+rVV10": 0.01}}, {"quantity": "saddle's energy from the gas", "definition": "The energy of saddle 1 less that of the reactants apart. It's negative where the saddle lies below the gas's level. In RPBE, another of the path's saddles or minima gives a larger value, which is the one given.", "eV": {"r²SCAN+rVV10": -0.84, "HSE06-D3(BJ)": -0.77, "rev-vdW-DF2": -0.79, "RPBE": 0.74, "ωB97M-V on a cluster": -0.72}, "agreement": "The slab's 3 methods with dispersion agree on the sign, and span 0.07 eV, or 8% of r²SCAN+rVV10's value. RPBE, without dispersion, has the opposite sign to r²SCAN+rVV10."}, {"quantity": "reverse barrier", "definition": "The energy of saddle 1 less that of the path's end. It's the largest such rise on the way back from the path's end. In RPBE, another of the path's saddles or minima gives a larger value, which is the one given.", "eV": {"r²SCAN+rVV10": 1.1, "HSE06-D3(BJ)": 0.94, "rev-vdW-DF2": 0.96, "RPBE": 0.11, "ωB97M-V on a cluster": 1.07}, "agreement": "The slab's 3 methods with dispersion span 0.16 eV, or 15% of r²SCAN+rVV10's value.", "zero_point_term_to_add_eV": {"r²SCAN+rVV10": -0.16}}, {"quantity": "largest rise", "definition": "Each method's own largest rise from one state to a later one, between the reactants and the products, among the states that it calculated. In r²SCAN+rVV10 it's from the path's end to the products apart.", "eV": {"r²SCAN+rVV10": 0.57, "HSE06-D3(BJ)": 0.37, "rev-vdW-DF2": 0.49, "RPBE": 0.74, "ωB97M-V on a cluster": 0.46}, "agreement": "The slab's 3 methods with dispersion span 0.20 eV, or 35% of r²SCAN+rVV10's value.", "zero_point_term_to_add_eV": {"r²SCAN+rVV10": -0.1}}, {"quantity": "adsorption energy", "definition": "The energy of the path's start less that of the reactants apart. It's negative where the gas binds, before it reacts. Only places near the reacting sites were searched.", "eV": {"r²SCAN+rVV10": -0.84, "HSE06-D3(BJ)": -0.78, "rev-vdW-DF2": -0.78, "RPBE": 0.58, "ωB97M-V on a cluster": -0.74}, "agreement": "The slab's 3 methods with dispersion agree on the sign, and span 0.06 eV, or 7% of r²SCAN+rVV10's value. RPBE, without dispersion, has the opposite sign to r²SCAN+rVV10."}, {"quantity": "reaction energy", "definition": "The energy of the products apart less that of the reactants apart. It's negative where the step releases energy. The surface after was relaxed from this path's end, and may not be in its lowest form.", "eV": {"r²SCAN+rVV10": -1.37, "HSE06-D3(BJ)": -1.34, "rev-vdW-DF2": -1.26, "RPBE": -0.05, "ωB97M-V on a cluster": -1.33}, "agreement": "The slab's 3 methods with dispersion agree on the sign, and span 0.11 eV, or 8% of r²SCAN+rVV10's value. RPBE, without dispersion, has the same sign as r²SCAN+rVV10."}, {"quantity": "reaction energy to the lowest product found", "definition": "The same equation's energy, to the lowest product of a separate search over sites and conformers, which a learned potential proposed and DFT relaxed. No path to that product was calculated. This case's series take this value. Its route or site, before it relaxed: at an OH bonded to one Si, with that group's own hydrogen. In it O72 is bonded to Si50 and Ti82; Ti82 is bonded to O72, N93, N102 and N111.", "eV": {"r²SCAN+rVV10": -1.46, "HSE06-D3(BJ)": -1.48, "rev-vdW-DF2": -1.36, "RPBE": -0.25}, "agreement": "The slab's 3 methods with dispersion agree on the sign, and span 0.12 eV, or 8% of r²SCAN+rVV10's value. RPBE, without dispersion, has the same sign as r²SCAN+rVV10."}, {"quantity": "reaction energy before anything leaves", "definition": "The energy of the path's end less that of the reactants apart.", "eV": {"r²SCAN+rVV10": -1.94, "HSE06-D3(BJ)": -1.71, "rev-vdW-DF2": -1.74, "RPBE": 0.74, "ωB97M-V on a cluster": -1.79}, "agreement": "The slab's 3 methods with dispersion agree on the sign, and span 0.23 eV, or 12% of r²SCAN+rVV10's value. RPBE, without dispersion, has the opposite sign to r²SCAN+rVV10."}, {"quantity": "desorption energy of what leaves", "definition": "The energy of the products apart less that of the path's end. It includes the surface's relaxation afterwards, and no barrier to it was searched for.", "eV": {"r²SCAN+rVV10": 0.57, "HSE06-D3(BJ)": 0.37, "rev-vdW-DF2": 0.49, "RPBE": -0.79, "ωB97M-V on a cluster": 0.46}, "agreement": "The slab's 3 methods with dispersion agree on the sign, and span 0.20 eV, or 35% of r²SCAN+rVV10's value. RPBE, without dispersion, has the opposite sign to r²SCAN+rVV10.", "zero_point_term_to_add_eV": {"r²SCAN+rVV10": -0.1}}], "rate_constants": {"about": "log₁₀ of rates in s⁻¹ over one saddle at one site, by harmonic transition-state theory. Each takes its method's energies, and r²SCAN+rVV10's quantum vibrations of the atoms that the zero-point terms cover, with those under 50 cm⁻¹ raised to that. The spread is that of the methods with dispersion. It isn't the whole error, since tunnelling, other paths, anharmonic motion and the other atoms' entropy are left out. None is given where a barrier is too low for the theory, or from a molecule that the method binds by under 3kT. They haven't been checked against measurements, and aren't rates of growth or etching.", "tables": [{"of": "Backwards from the path's end over saddle 1. The molecule can desorb instead, so this doesn't rank gases by how readily they react. In RPBE another saddle or minimum gives a larger rise, so there the step is probably slower.", "rates": [{"celsius": 100, "log10_per_second": {"r²SCAN+rVV10": 0.6, "HSE06-D3(BJ)": 2.7, "rev-vdW-DF2": 2.5, "RPBE": null, "ωB97M-V on a cluster": 1.0}, "spread_in_decades": 2.1}, {"celsius": 200, "log10_per_second": {"r²SCAN+rVV10": 3.4, "HSE06-D3(BJ)": 5.0, "rev-vdW-DF2": 4.9, "RPBE": null, "ωB97M-V on a cluster": 3.7}, "spread_in_decades": 1.6}, {"celsius": 300, "log10_per_second": {"r²SCAN+rVV10": 5.2, "HSE06-D3(BJ)": 6.6, "rev-vdW-DF2": 6.4, "RPBE": null, "ωB97M-V on a cluster": 5.4}, "spread_in_decades": 1.4}, {"celsius": 400, "log10_per_second": {"r²SCAN+rVV10": 6.5, "HSE06-D3(BJ)": 7.7, "rev-vdW-DF2": 7.5, "RPBE": null, "ωB97M-V on a cluster": 6.7}, "spread_in_decades": 1.2}]}]}, "notes": ["HSE06-D3(BJ)'s exact exchange is on VASP's coarser grid (PRECFOCK = Fast). "], "states": {"about": "All of these are r²SCAN+rVV10's, unless a key names another method. An atom's number is its place in the cell, and a bonded neighbour is any atom within about 1.3 times the sum of the covalent radii, which at a saddle can be a mere contact. Energies count from the surface before the step, with any arriving gas far away. An imaginary wavenumber is from DFT's curvature along a direction that the optimiser's model gave, so its size is roughly a lower limit. Stiff vibrations are the harmonic ones above 1300 cm⁻¹, of the atoms around the reacting bonds alone. A slab's gap and edges are those of the whole thin slab at its k-points, surface states and underside included, so they aren't the material's own. Those points omit Γ, so they can overstate even the slab's gap, and serve only to compare states. Where a molecule has no bound empty level, its LUMO is a state of its box. The dipole is the whole cell's, and is positive where its positive end is on top. Bader's charges are left out where their basins were doubtful, and on a slab with covalent bonds between like atoms, where their signs can mislead. Hirshfeld's are on another scale, and are usually several times smaller. ", "in_order": [{"state": "the surface before the step", "is": "a minimum", "lengths_Å": {"O70–H71": 0.96}, "stiff_vibrations_per_cm": [3773, 3775], "bonded_neighbours_Å": {"O68": "H69 0.96, Si48 1.67", "O70": "H71 0.96, Si49 1.67", "H71": "O70 0.96"}, "hirshfeld_charges_e": {"O68": -0.3, "O70": -0.3, "H71": 0.16}, "gap_eV": {"r²SCAN+rVV10": 1.3, "HSE06-D3(BJ)": 1.74}, "band_edges_from_the_vacuum_eV": {"r²SCAN+rVV10": {"highest_filled": -4.56, "lowest_empty": -3.25}, "HSE06-D3(BJ)": {"highest_filled": -4.92, "lowest_empty": -3.18}}, "dipole_e_Å": 0.24}, {"state": "the arriving gas", "is": "a molecule of TiC₈H₂₄N₄", "lengths_Å": {"Ti82–N93": 1.91}, "bonded_neighbours_Å": {"Ti82": "N111 1.91, N84 1.91, N93 1.91, N102 1.91", "N93": "C92 1.44, C94 1.45, Ti82 1.91"}, "hirshfeld_charges_e": {"N93": -0.27}, "homo_lumo_gap_eV": {"r²SCAN+rVV10": 3.45, "HSE06-D3(BJ)": 4.54}}, {"state": "the path's start", "is": "a minimum", "energy_eV": -0.84, "lengths_Å": {"H71–N93": 1.52, "Ti82–O70": 3.61, "O70–H71": 1.07, "Ti82–O68": 4.54, "Ti82–N93": 2.01}, "bonded_neighbours_Å": {"O68": "H69 0.97, Si48 1.67", "O70": "H71 1.07, Si49 1.65", "H71": "O70 1.07", "Ti82": "N111 1.89, N84 1.89, N102 1.90, N93 2.01", "N93": "C94 1.46, C92 1.47, Ti82 2.01"}, "hirshfeld_charges_e": {"O68": -0.28, "O70": -0.29, "H71": 0.08, "N93": -0.23}, "gap_eV": {"r²SCAN+rVV10": 1.3, "HSE06-D3(BJ)": 1.74}, "dipole_e_Å": 0.63}, {"state": "saddle 1", "is": "a saddle", "energy_eV": -0.84, "lengths_Å": {"H71–N93": 1.46, "Ti82–O70": 3.62, "O70–H71": 1.09, "Ti82–O68": 4.54, "Ti82–N93": 2.02}, "angles_deg": {"O70–H71–N93": 174, "Ti82–N93–H71": 106, "H71–O70–Ti82": 35, "N93–Ti82–O70": 43}, "bonded_neighbours_Å": {"O68": "H69 0.97, Si48 1.67", "O70": "H71 1.09, Si49 1.65", "H71": "O70 1.09", "Ti82": "N111 1.89, N84 1.89, N102 1.90, N93 2.02", "N93": "C94 1.47, C92 1.47, Ti82 2.02"}, "hirshfeld_charges_e": {"O68": -0.28, "O70": -0.29, "H71": 0.08, "N93": -0.23}, "gap_eV": {"r²SCAN+rVV10": 1.3, "HSE06-D3(BJ)": 1.73}, "dipole_e_Å": 0.69}, {"state": "intermediate 1", "is": "a minimum", "energy_eV": -0.97, "lengths_Å": {"H71–N93": 1.09, "Ti82–O70": 3.71, "O70–H71": 1.53, "Ti82–O68": 4.62, "Ti82–N93": 2.11}, "bonded_neighbours_Å": {"O68": "H69 0.99, Si48 1.67", "O70": "Si49 1.63", "H71": "N93 1.09", "Ti82": "N111 1.87, N84 1.87, N102 1.89, N93 2.11", "N93": "H71 1.09, C94 1.48, C92 1.48, Ti82 2.11"}, "hirshfeld_charges_e": {"O68": -0.29, "O70": -0.34, "H71": 0.07, "N93": -0.16}, "gap_eV": {"r²SCAN+rVV10": 1.28, "HSE06-D3(BJ)": 1.71}, "dipole_e_Å": 1.17}, {"state": "saddle 2", "is": "a saddle", "energy_eV": -0.88, "lengths_Å": {"H71–N93": 1.05, "Ti82–O70": 3.12, "O70–H71": 1.7, "Ti82–O68": 4.12, "Ti82–N93": 2.13}, "angles_deg": {"O70–H71–N93": 149, "Ti82–N93–H71": 97, "H71–O70–Ti82": 53, "N93–Ti82–O70": 57}, "bonded_neighbours_Å": {"O68": "H69 0.98, Si48 1.67", "O70": "Si49 1.62", "H71": "N93 1.05", "Ti82": "N84 1.87, N111 1.88, N102 1.90, N93 2.13", "N93": "H71 1.05, C92 1.47, C94 1.48, Ti82 2.13"}, "hirshfeld_charges_e": {"O68": -0.28, "O70": -0.38, "H71": 0.08, "N93": -0.15}, "gap_eV": {"r²SCAN+rVV10": 1.27, "HSE06-D3(BJ)": 1.71}, "dipole_e_Å": 1.01}, {"state": "the path's end", "is": "a minimum", "energy_eV": -1.94, "lengths_Å": {"H71–N93": 1.02, "Ti82–O70": 1.97, "O70–H71": 2.33, "Ti82–O68": 3.89, "Ti82–N93": 2.22}, "bonded_neighbours_Å": {"O68": "H69 1.00, Si48 1.66", "O70": "Si49 1.63, Ti82 1.97", "H71": "N93 1.02", "Ti82": "N84 1.94, N111 1.96, N102 1.97, N93 2.22, O70 1.97", "N93": "H71 1.02, C92 1.47, C94 1.48, Ti82 2.22"}, "hirshfeld_charges_e": {"O68": -0.28, "O70": -0.41, "H71": 0.09, "N93": -0.14}, "gap_eV": {"r²SCAN+rVV10": 1.29, "HSE06-D3(BJ)": 1.73}, "dipole_e_Å": 0.62}, {"state": "the surface after the step", "is": "a minimum", "lengths_Å": {"Ti82–O70": 1.86, "Ti82–O68": 3.9}, "stiff_vibrations_per_cm": [2838], "bonded_neighbours_Å": {"O68": "H69 1.01, Si48 1.66", "O70": "Si49 1.64, Ti82 1.86", "Ti82": "O70 1.86, N111 1.90, N102 1.91, N84 1.97"}, "hirshfeld_charges_e": {"O68": -0.29, "O70": -0.41}, "gap_eV": {"r²SCAN+rVV10": 1.3, "HSE06-D3(BJ)": 1.74}, "band_edges_from_the_vacuum_eV": {"r²SCAN+rVV10": {"highest_filled": -4.19, "lowest_empty": -2.89}, "HSE06-D3(BJ)": {"highest_filled": -4.55, "lowest_empty": -2.81}}, "dipole_e_Å": 0.47}, {"state": "the leaving gas", "is": "a molecule of C₂H₇N", "lengths_Å": {"H71–N93": 1.01}, "bonded_neighbours_Å": {"H71": "N93 1.01", "N93": "H71 1.01, C94 1.45, C92 1.45"}, "hirshfeld_charges_e": {"H71": 0.1, "N93": -0.17}, "homo_lumo_gap_eV": {"r²SCAN+rVV10": 5.13, "HSE06-D3(BJ)": 5.61}}]}, "structures": {"about": "Positions in Å of the reacting groups and the atoms that hold them, with the vacuum along +z. The slab is periodic in its plane, so two bonded atoms may be printed a cell apart. The minima and saddles are r²SCAN+rVV10's.", "the path's start": "Si48 5.81 1.13 14.49; Si49 7.68 4.30 14.63; O68 5.92 1.21 16.16; H69 6.40 2.01 16.46; O70 7.71 3.78 16.20; H71 7.55 4.28 17.13; Ti82 7.65 3.33 19.78; C83 5.36 1.70 19.32; N84 6.82 1.71 19.26; C85 7.37 0.41 18.98; H86 4.92 1.46 18.35; H87 5.01 0.95 20.05; H88 4.98 2.67 19.65; H89 7.13 -0.31 19.78; H90 8.46 0.47 18.89; H91 6.97 0.01 18.04; C92 5.83 5.18 18.33; N93 7.25 4.83 18.51; C94 8.06 6.05 18.62; H95 5.71 5.88 17.50; H96 5.25 4.29 18.10; H97 5.41 5.66 19.23; H98 9.11 5.80 18.79; H99 7.72 6.69 19.45; H100 8.00 6.64 17.70; C101 6.21 3.00 22.47; N102 7.05 3.72 21.54; C103 7.56 4.96 22.10; H104 5.88 2.06 22.03; H105 5.33 3.59 22.76; H106 6.76 2.76 23.40; H107 8.12 4.78 23.03; H108 8.23 5.46 21.39; H109 6.75 5.67 22.34; C110 10.30 3.16 18.70; N111 9.52 3.06 19.92; C112 10.32 2.79 21.08; H113 9.68 3.47 17.85; H114 11.10 3.91 18.80; H115 10.77 2.20 18.43; H116 9.70 2.75 21.98; H117 10.85 1.83 20.99; H118 11.09 3.57 21.23", "saddle 1": "Si48 5.81 1.13 14.49; Si49 7.69 4.29 14.64; O68 5.94 1.24 16.15; H69 6.42 2.04 16.43; O70 7.70 3.77 16.20; H71 7.54 4.27 17.16; Ti82 7.69 3.32 19.79; C83 5.42 1.65 19.34; N84 6.88 1.69 19.27; C85 7.45 0.40 18.95; H86 4.98 1.41 18.36; H87 5.09 0.89 20.06; H88 5.02 2.61 19.67; H89 7.22 -0.34 19.73; H90 8.54 0.48 18.86; H91 7.05 0.03 18.00; C92 5.85 5.15 18.36; N93 7.27 4.80 18.49; C94 8.08 6.02 18.57; H95 5.70 5.86 17.54; H96 5.26 4.25 18.13; H97 5.45 5.61 19.28; H98 9.13 5.77 18.70; H99 7.76 6.66 19.41; H100 7.98 6.61 17.66; C101 6.20 3.06 22.46; N102 7.07 3.74 21.54; C103 7.57 4.99 22.06; H104 5.86 2.11 22.05; H105 5.31 3.66 22.71; H106 6.72 2.84 23.41; H107 8.12 4.84 23.01; H108 8.27 5.45 21.36; H109 6.77 5.71 22.26; C110 10.31 3.15 18.70; N111 9.55 3.08 19.93; C112 10.38 2.88 21.10; H113 9.67 3.42 17.85; H114 11.10 3.91 18.76; H115 10.79 2.19 18.45; H116 9.77 2.85 22.00; H117 10.94 1.93 21.03; H118 11.13 3.69 21.20", "saddle 2": "Si48 5.82 1.13 14.47; Si49 7.65 4.25 14.71; O68 5.99 1.31 16.12; H69 6.46 2.15 16.33; O70 7.56 3.79 16.26; H71 6.78 4.82 17.37; Ti82 7.36 3.45 19.36; C83 5.02 1.92 18.97; N84 6.47 1.84 19.05; C85 6.97 0.48 18.96; H86 4.67 1.57 17.99; H87 4.55 1.30 19.75; H88 4.67 2.95 19.11; H89 6.62 -0.11 19.82; H90 8.06 0.48 18.95; H91 6.60 0.01 18.04; C92 5.36 5.71 18.65; N93 6.70 5.21 18.35; C94 7.71 6.28 18.44; H95 5.13 6.58 18.02; H96 4.62 4.94 18.44; H97 5.30 6.00 19.70; H98 8.70 5.89 18.18; H99 7.73 6.68 19.45; H100 7.47 7.08 17.73; C101 5.92 3.25 22.05; N102 6.88 3.85 21.16; C103 7.62 4.92 21.79; H104 5.41 2.42 21.57; H105 5.16 3.98 22.37; H106 6.41 2.87 22.96; H107 8.09 4.58 22.73; H108 8.41 5.29 21.14; H109 6.97 5.77 22.05; C110 10.10 3.48 18.39; N111 9.21 3.12 19.48; C112 9.91 2.60 20.63; H113 9.54 3.86 17.53; H114 10.81 4.26 18.70; H115 10.68 2.62 18.04; H116 9.21 2.36 21.43; H117 10.46 1.68 20.37; H118 10.65 3.32 21.01", "the path's end": "Si48 5.77 0.99 14.51; Si49 7.62 4.30 14.71; O68 5.81 0.59 16.12; H69 5.96 1.31 16.80; O70 7.44 4.02 16.31; H71 6.03 5.69 17.13; Ti82 7.21 3.55 18.21; C83 4.47 2.48 18.22; N84 5.89 2.14 18.31; C85 6.10 0.91 19.06; H86 3.93 1.71 17.67; H87 4.01 2.57 19.22; H88 4.33 3.42 17.68; H89 5.90 1.05 20.13; H90 7.12 0.56 18.94; H91 5.42 0.13 18.70; C92 5.38 6.08 19.01; N93 6.42 5.63 18.08; C94 7.60 6.51 18.12; H95 5.03 7.08 18.73; H96 4.53 5.39 18.99; H97 5.79 6.11 20.02; H98 8.35 6.17 17.42; H99 8.01 6.51 19.13; H100 7.33 7.54 17.84; C101 6.25 3.63 21.12; N102 7.29 3.85 20.15; C103 8.42 4.49 20.79; H104 5.35 3.23 20.65; H105 5.96 4.56 21.64; H106 6.57 2.93 21.90; H107 8.82 3.88 21.62; H108 9.24 4.66 20.08; H109 8.15 5.47 21.23; C110 10.11 3.39 17.59; N111 8.99 2.73 18.23; C112 9.49 1.91 19.33; H113 9.76 3.96 16.72; H114 10.62 4.09 18.26; H115 10.87 2.67 17.25; H116 8.67 1.57 19.96; H117 10.03 1.04 18.94; H118 10.19 2.48 19.96"}, "notes_on_the_results": {"doubts": ["At saddle 2 none of the step's own bonds is clearly forming or breaking: each is either well beyond a bond's length or little changed by the unstable mode, in which H71 moves most. So it's either a very loose saddle or that of another motion on the way, such as a group's turning. Values that rest on it are this path's, and a better path may lie lower.", "The barrier counts from intermediate 1, in which a bond has already changed, and which lies 0.12 eV below the whole adsorbed gas."]}, "run_times": ["search for the step's paths with the learned potential PET-MAD and D3(BJ) (118 atoms): 6,431 s on 16 vCPUs (AMD EPYC).", "first guesses at the step's saddles with the learned potential PET-MAD and D3(BJ) (118 atoms): 561 s on 16 vCPUs (Intel Xeon).", "searches for saddles and their ends with a learned potential, and not DFT, 3 runs (118 atoms): 9 to 196 s each on one shared H100.", "relaxations with a learned potential, and not DFT, 2 runs (108 to 118 atoms): 22 to 44 s each on one shared H100.", "checks of the proposed structures with the learned potential PET-MAD and D3(BJ), 2 runs (118 atoms): 71 to 223 s each on 8 vCPUs (AMD EPYC, Intel Xeon).", "search for the lowest product with the learned potential PET-MAD and D3(BJ) (118 atoms): 505 s on 16 vCPUs (Intel Xeon).", "single points of a molecule or a capped cluster in HSE06-D3(BJ), ωB97M-V, r²SCAN+rVV10, in a triple-zeta basis, in PySCF, 2 runs (10 to 13 atoms): 40 to 65 s each on 8 vCPUs (AMD EPYC).", "single points of a molecule or a capped cluster in HSE06-D3(BJ), ωB97M-V, r²SCAN+rVV10, in a triple-zeta basis, in PySCF, 2 runs (37 to 40 atoms): 423 to 572 s each on 16 vCPUs (AMD EPYC, Intel Xeon).", "single points of a molecule or a capped cluster in HSE06-D3(BJ), ωB97M-V, r²SCAN+rVV10, in a triple-zeta basis, in PySCF, 5 runs (50 atoms): 532 to 601 s each on 32 vCPUs (AMD EPYC, Intel Xeon)."]}